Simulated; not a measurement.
{"formula": "YbAuSi", "space_group": "Imm2", "property": "Mössbauer parameters", "of": {"nucleus": "197Au"}, "method": {"name": "r²SCAN", "program": "dft", "known_error": "Those of linear gold(I) were 11 to 38% too small, and those of square-planar gold(III) up to 1.9 mm/s off, most of all where the measured one is near zero."}, "notes": ["Spin–orbit coupling is left out, which can move the gradients at and beside Yb and Au. In our tests it moved some heavy elements' by next to nothing, and Bi's in Bi₂Se₃ by over half.", "The line was fitted to shifts from −1.47 to +2.45 mm/s, so one outside that range may be further off.", "The remaining notes are on the crystal's structure and ground state.", "r²SCAN binds trivalent Yb too weakly, by about 0.6 eV for each Yb atom beyond its usual error, and divalent YbCl₂ by 0.4, in our tests against measurement. It also puts Yb's filled 4f levels too high, which narrows the gap of a compound of divalent Yb or closes it."], "caution": "The crystal's structure or ground state is in some doubt; see the notes after the results.", "structure": {"cell": {"a": 4.4, "b": 7.039, "c": 7.563}, "sites": [["Yb", "2a", 0, 0, 0], ["Yb", "2b", 0, 0.5, 0.07], ["Au", "4d", 0, 0.2231, 0.3706], ["Si", "4d", 0, 0.3165, 0.7014]], "relaxed_in": "r²SCAN", "starting_structure": "a measured one from the Crystallography Open Database"}, "values": {"sites": {"Au": {"isomer_shift_mm_per_s": null, "quadrupole_splitting_mm_per_s": 3.82, "Vzz_1e21_V_per_m2": 35.9, "asymmetry": 0.12, "Vzz_axis": "at 90° to its shortest bond (to Si)"}}}, "ground_state": {"method": "r²SCAN", "program": "dft", "energy_above_hull_meV_per_atom": 0, "magnetic_order": "none"}, "notes_on_the_results": {"notes": ["The parameters are for atoms at rest. Velocities are for the γ ray of 77.3 keV. The splitting has the sign of eQVzz, for the ground level's tabulated quadrupole moment Q of +547 mb (Stone, IAEA, INDC(NDS)-0833, 2021).", "At Au the isomer shift comes out as +4.42 mm/s.", "By Löwdin's projections in the DFT code, Au's d orbitals hold 9.53 electrons, and dxy + dx²−y² − (dxz + dyz)/2 − dz² is −0.06, with z along the axis of Vzz. These counts move charge from anions to cations, so they compare only between sites with like neighbours, and to about 0.03 electron. A positive imbalance makes Vzz more positive, but uneven p orbitals, which aren't counted, often outweigh it.", "The isomer shift is against a source in Pt, from the density at the nucleus by a straight line that is fitted to the measured shifts of 12 sites. It misses those by nearly a fifth of their range, so the shift isn't given as a value.", "The remaining notes are on the crystal's structure and ground state.", "Spin–orbit coupling takes the ground state's density of states at the Fermi level from 0.52 to 1.14 per eV per atom. So large a change may come from a sharp peak, and is then unreliable."]}, "run_times": {"this_property": ["r²SCAN single point with electric field gradients (6 atoms, 3,600 k-points): 4.1 min on 4 vCPUs (Intel Xeon).", "r²SCAN single point with electric field gradients on a coarser k-mesh as a check (6 atoms, 2,048 k-points): 46 s on 4 vCPUs (Intel Xeon).", "r²SCAN single point (6 atoms, 768 k-points): 48 s on 4 vCPUs (AMD EPYC).", "Together these used 23 vCPU-minutes."]}}